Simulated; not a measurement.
{"formula": "LiTaO3", "space_group": "R3c", "property": "a dopant's or impurity's charge states, levels and formation energy", "of": {"defect": "Gd on Li's site"}, "series": ["Guests on Li's site in LiTaO3 (R3c)", "Gd on Li's site in different crystals"], "results": {"r²SCAN": {"method": {"name": "r²SCAN supercell at one k-point, searched from several starting structures in PBEsol, corrected for its size, and set against HSE06's band edges, with the energies of the states that are stable or nearly so from a larger supercell of 190 atoms, with the 4f electrons of Gd held in the core, as many as Gd³⁺ has", "program": "VASP 6.6.1 for the supercells and the alignment of the band edges, and our DFT code for the host's permittivities, gap in HSE06 and competing phases, with our own scripts for the search, the relaxations and the size correction", "known_error": "As it's run here, against 16 measured levels of s and p elements on a site (12 in Si or Ge), this method was 0.09 eV off on average, or 7% of the gap (34% at worst), where guessing mid-gap is 31% off. That passed our mark. It gave no value for 2 more. The tests of the method as it's run here weren't blind: the calculation, and our rules for which values count, were refined after results on those cases had been seen, though nothing was fitted to them. Any level at which the 4f shell of Gd gains or loses an electron is missing, and so is any charge that needs one. Formation energies were checked only for 8 interstitial 3d metals in Si, and were 0.43 eV (16%) from measured ones on average, and mostly too low.", "formation_energies": "They are VASP's, all raised by 0.17 eV, which is our DFT code's difference from it on single points at a charge of +2, each with its own elements. That is because VASP's PAW files here are lighter."}, "values": {"host_band_gap_in_HSE06_eV": 5.44, "stable_charges": [2, 1], "further_charges_may_be_stable": true, "transition_levels": [{"charges": "+2/+1", "above_valence_band_eV": null, "below_conduction_band_eV": null}], "formation_energy_with_fermi_level_at_valence_band_top_eV": {"+2": -7.31, "+1": null}, "formation_energy_with_fermi_level_in_mid_gap_eV": -1.88, "growth_for_these_energies": {"favours_the_defect": "most", "chemical_potentials_from_elements_at_0_K_eV": {"Gd": -3.32, "Li": -1.27}, "in_equilibrium_with": ["solid LiTaO₂ (structure by analogy)", "solid GdTaO₄ from the Materials Project"]}, "unpaired_electrons_outside_4f_shells": {"+2": 0, "+1": 1}}, "bader_charges": {"method": "Bader's partition of r²SCAN's density in our DFT code, on VASP's structures and spins, in units of e. They are usually much smaller than formal charges.", "by_the_cell's_charge": {"+2": {"guest": 2.18, "atom_that_it_replaces": 0.91, "nearest_neighbours": [{"element": "O", "count": 6, "mean_charge": -1.33, "in_the_perfect_crystal": -1.32}]}}}, "second_code": {"method": "Our DFT code repeated the stable states in r²SCAN as single points on VASP's structures and spins, with its own PAW files and its own energies of the elements. It then searched each for a lower electronic state, with the spin free and the atoms held. The structures, the band edges, any change in a larger supercell and any hydrogen-like estimate are taken from the first calculation, so those aren't checked. For a localised carrier only the closed shell at its structure was repeated, since its energy is taken from that.", "formation_energy_from_the_elements_in_mid_gap": {"VASP_eV": -4.09, "dft_eV": -3.92, "difference_as_percent": 4.2}, "search_by_charge": {"+2": "It found no state more than 0.05 eV lower."}}}, "HSE06": {"method": {"name": "HSE06 supercell at one k-point, with the atoms relaxed from where r²SCAN left them after a search in PBEsol, and corrected for its size, with r²SCAN's changes of energy in a larger supercell of 190 atoms, with the 4f electrons of Gd held in the core, as many as Gd³⁺ has", "program": "Our DFT code, after the semilocal runs in VASP 6.6.1, with our own scripts for the search, the relaxations and the size correction", "known_error": "As it's run here, against 18 measured levels of s and p elements on a site (13 in Si or Ge), this method was 0.08 eV off on average, or 9% of the gap (36% at worst), and mostly too high, where guessing mid-gap is 32% off. That passed our mark. The tests of the method as it's run here weren't blind: the calculation, and our rules for which values count, were refined after results on those cases had been seen, though nothing was fitted to them. Any level at which the 4f shell of Gd gains or loses an electron is missing, and so is any charge that needs one."}, "values": {"host_band_gap_eV": 5.43, "stable_charges": [2, 1, 0], "further_charges_may_be_stable": true, "transition_levels": [{"charges": "+2/+1", "rests_on": "a hydrogen-like model with r²SCAN's band mass", "above_valence_band_eV": 5.36, "below_conduction_band_eV": 0.06, "kind": "shallow donor"}, {"charges": "+1/0", "above_valence_band_eV": null, "below_conduction_band_eV": null}]}}, "DD-RSH-CAM": {"method": {"name": "DD-RSH-CAM supercell at one k-point, with the atoms relaxed from where r²SCAN left them after a search in PBEsol, and corrected for its size, with r²SCAN's changes of energy in a larger supercell of 190 atoms, with the 4f electrons of Gd held in the core, as many as Gd³⁺ has", "program": "Our DFT code, after the semilocal runs in VASP 6.6.1, with our own scripts for the search, the relaxations and the size correction", "known_error": "As it's run here, against 16 measured levels of s and p elements on a site (13 in Si or Ge), this method was 0.10 eV off on average, or 10% of the gap (42% at worst), and mostly too high, where guessing mid-gap is 31% off. That passed our mark. It gave no value for 2 more. The tests of the method as it's run here weren't blind: the calculation, and our rules for which values count, were refined after results on those cases had been seen, though nothing was fitted to them. Any level at which the 4f shell of Gd gains or loses an electron is missing, and so is any charge that needs one."}, "values": {"host_band_gap_eV": 6.54, "stable_charges": [2, 1, 0], "further_charges_may_be_stable": true, "transition_levels": [{"charges": "+2/+1", "above_valence_band_eV": 6.21, "below_conduction_band_eV": 0.33}, {"charges": "+1/0", "above_valence_band_eV": null, "below_conduction_band_eV": null}]}}}, "formation_energy_from_the_elements_in_mid_gap": {"about": "The guest comes from its element at 0 K, and any atom that it replaces returns to its own, so no compound limits their chemical potentials. The Fermi level is in the middle of HSE06's gap, and each method has its own lowest charge there. The elements have r²SCAN's structures and magnetic orders in each method, but for weak moments and moves worth under 0.05 eV, and any change that r²SCAN found in a larger supercell is added in each. Unless it's noted otherwise, the r²SCAN and rev-vdW-DF2 values are VASP's, shifted by our DFT code's difference from it on single points in r²SCAN. The HSE06 value comes from the same code and supercells as its levels, with no dispersion forces. The rev-vdW-DF2 value comes from single points in VASP on r²SCAN's structures and spins, at each charge within 0.5 eV of the lowest in r²SCAN. HSE06's and rev-vdW-DF2's formation energies haven't been checked against measurements. The 4f electrons of Gd are held in the core, in the metal too, which may move all these values alike by some tenths of an eV.", "r²SCAN": {"program": "VASP, shifted towards our DFT code", "charge": 2, "energy_eV": -3.92}, "HSE06": {"program": "our DFT code", "charge": 2, "energy_eV": -3.93, "by_charge_with_fermi_level_at_valence_band_top_eV": {"+2": -9.36}}, "rev-vdW-DF2": {"program": "VASP, shifted towards our DFT code", "charge": 2, "energy_eV": -3.53}, "agreement": {"on_the_sign": "they agree", "spread_eV": 0.4, "spread_as_percent_of_the_mean_size": 11}}, "explaining_quantities": {"about": "These are for the first supercell, and the charges that came out stable, except those whose energy is only an estimate. Each functional relaxes from the last one's structure, and stops once it's predicted to gain under 8 meV more (16 in r²SCAN, after its first step), so distances may be a few hundredths of an Å off its own minimum, or still the last one's. One k-point can split bonds that should be equal, by as much as 6% for a soft centre in a narrow gap, and so a splitting of that size doesn't show a real distortion. A guest's move off its site may be false too. Orbitals are Kohn–Sham ones at the supercell's one k-point, which misses the band edges, and count from that functional's own valence-band top with no correction for the cell's charge, so they aren't transition levels. The nearest atoms needn't all be bonded.", "host_band_edges_on_r²SCAN's_structure_with_the_mean_potentials_aligned": {"r²SCAN": {"valence_band_top_eV": 0.0, "conduction_band_bottom_eV": 4.33}, "HSE06": {"valence_band_top_eV": -0.72, "conduction_band_bottom_eV": 4.71}}, "host_static_permittivity_in_r²SCAN_principal_values": [34.2, 39.5, 39.5], "r²SCAN": {"moments_and_shares": "within VASP's atomic spheres", "nearest_atoms_of_the_replaced_atom_Å": {"O": [2.03, 2.03, 2.03, 2.27, 2.28, 2.28]}, "by_charge": {"+2": {"nearest_atoms_Å": {"O": [2.18, 2.19, 2.19, 2.46, 2.47, 2.47]}, "guest_off_its_site_Å": 0.43, "largest_move_of_a_host_atom_Å": 0.25, "the_cell's_moment_μB": 0, "highest_filled_orbital": {"eV": -0.03, "percent_on_the_guest": 1}, "lowest_empty_orbital": {"eV": 4.44, "percent_on_the_guest": 0}}, "+1": {"is_settled": false, "nearest_atoms_Å": {"O": [2.17, 2.18, 2.19, 2.44, 2.44, 2.47]}, "guest_off_its_site_Å": 0.4, "largest_move_of_a_host_atom_Å": 0.25, "percent_of_the_trapped_carrier_on_the_guest": 1}}}, "HSE06": {"moments_and_shares": "Hirshfeld's and Voronoi's, in our DFT code", "nearest_atoms_of_the_replaced_atom_Å": {"O": [2.04, 2.04, 2.05, 2.28, 2.28, 2.29]}, "by_charge": {"+2": {"nearest_atoms_Å": {"O": [2.19, 2.19, 2.19, 2.47, 2.48, 2.48]}, "guest_off_its_site_Å": 0.42, "largest_move_of_a_host_atom_Å": 0.24, "the_cell's_moment_μB": 0, "highest_filled_orbital": {"eV": -0.06, "percent_on_the_guest": 0}, "lowest_empty_orbital": {"eV": 5.56, "percent_on_the_guest": 0}}}}, "DD-RSH-CAM": {"moments_and_shares": "Hirshfeld's and Voronoi's, in our DFT code", "nearest_atoms_of_the_replaced_atom_Å": {"O": [2.06, 2.06, 2.06, 2.28, 2.29, 2.3]}, "by_charge": {"+2": {"nearest_atoms_Å": {"O": [2.2, 2.2, 2.2, 2.47, 2.48, 2.49]}, "guest_off_its_site_Å": 0.42, "largest_move_of_a_host_atom_Å": 0.23, "the_cell's_moment_μB": 0, "highest_filled_orbital": {"eV": -0.03, "percent_on_the_guest": 0}, "lowest_empty_orbital": {"eV": 6.71, "percent_on_the_guest": 0}}, "+1": {"nearest_atoms_Å": {"O": [2.19, 2.19, 2.21, 2.47, 2.47, 2.49]}, "guest_off_its_site_Å": 0.41, "largest_move_of_a_host_atom_Å": 0.24, "the_cell's_moment_μB": 1, "moment_on_the_guest_μB": 0.01, "highest_filled_orbital": {"eV": 5.29, "percent_on_the_guest": 0}, "lowest_empty_orbital": {"eV": 6.65, "percent_on_the_guest": 0}}}}}, "structure": {"host": {"relaxed_in": "r²SCAN", "relaxed_by": "our DFT code", "cell": {"a": 5.137, "c": 13.801}, "sites": [["Li", "6a", 0, 0, 0], ["Ta", "6a", 0, 0, 0.2171], ["O", "18b", 0.0471, 0.3436, 0.286]], "starting_structure": "a measured one from the Crystallography Open Database"}, "defect_in_r²SCAN": {"supercell_vectors_Å": [[5.137, -8.898, 0.0], [-5.137, -8.898, 0.0], [-5.137, -2.966, -9.201]], "the_16_nearest_atoms_from_the_guest_by_charge_Å": {"+2": [["O", -1.04, -1.9, -0.27], ["O", 2.17, 0.06, -0.28], ["O", -1.13, 1.86, -0.27], ["O", 0.58, -1.42, 1.92], ["O", 0.94, 1.23, 1.92], ["O", -1.53, 0.22, 1.93], ["O", 0.95, -1.26, -2.36], ["O", -1.58, -0.18, -2.36], ["O", 0.62, 1.47, -2.36], ["O", -3.18, 0.03, -0.21], ["O", 1.58, -2.77, -0.2], ["O", 1.62, 2.76, -0.2], ["Ta", -0.03, -3.1, 1.11], ["Ta", 2.69, 1.54, 1.11], ["Ta", -2.68, 1.58, 1.11], ["Ta", 2.68, -1.58, -1.24]], "+1, not settled": [["O", -1.02, -1.89, -0.29], ["O", 2.17, 0.05, -0.28], ["O", -1.11, 1.87, -0.29], ["O", 0.62, -1.44, 1.87], ["O", -1.54, 0.23, 1.88], ["O", 0.96, 1.24, 1.9], ["O", -1.55, -0.17, -2.37], ["O", 0.96, -1.27, -2.38], ["O", 0.65, 1.47, -2.38], ["O", -3.16, 0.04, -0.23], ["O", 1.64, 2.77, -0.22], ["O", 1.61, -2.79, -0.25], ["Ta", 0.0, -3.1, 1.07], ["Ta", -2.68, 1.6, 1.08], ["Ta", 0.01, -0.03, 3.31], ["Ta", 2.72, 1.53, 1.09]]}}}, "notes": {"on all the methods": ["Charges from +2 to 0 were calculated, in a supercell of 80 atoms whose images lie 10.3 Å apart. There, at one mean-value k-point, away from Γ, VASP relaxed 16 defect structures with PBEsol, and then, with r²SCAN, the best at each charge that the defect held. A relaxation stops, often at its first step in the second functional, once it is predicted to gain under 4 meV more in the first or 8 meV in the second (16 after its first step), and that gain is counted. One that runs out of steps may have up to 50 meV left. The size correction (after Kumagai and Oba) uses a static permittivity of 34 to 39 by axis. Of the structures in PBEsol, 4 began from random distortions, at a charge of +2. Where PBEsol left other forms near the best there, the lowest few were relaxed in r²SCAN too. That stage found no clearly lower state that is counted.", "The 4f electrons of Gd are held in the core, so any band edge, level or trapping that they would bring is left out.", "Only the nearest neighbours are listed, so longer bonds may be left out.", "Every value leaves out spin–orbit coupling, which in r²SCAN narrows the host's gap by 0.12 eV (3%).", "The host was relaxed with its symmetry kept. On a coarser k-mesh that both codes took, VASP's gap with the supercell's PAW files differs from our DFT code's in HSE06 by −0.098 eV (−1.8%), and in DD-RSH-CAM by −0.198 eV (−3.0%). The conduction-band bottom is set by our DFT code's gap, so depths below it from VASP's cells would change by as much against VASP's own.", "DD-RSH-CAM's share of exact exchange comes from the electronic permittivity in r²SCAN, and wasn't made self-consistent. Fitted to the screening in the random-phase approximation on r²SCAN's bands, its inverse range is 1.42 Å⁻¹.", "The search can still miss a lower structure. In 91 settled defects of a random sample, twelve further random starting structures at each charge that they held lowered the least energy at some Fermi level by over 0.1 eV in 11, in r²SCAN's first supercell. The median of those falls was 0.4 eV (17% of the gap), and the largest 1.9 eV. Counting unstable charges too, 27 of 424 states fell by over 0.1 eV. This record's values include no such further random structures.", "To scale any error here, 0.1 eV is 1.8% of this crystal's gap in HSE06. The tests and other runs of ours that the methods' notes cite mostly used earlier builds of the programs."], "on r²SCAN": ["Aligned by the mean electrostatic potential, HSE06's valence-band top lies 0.72 eV below r²SCAN's, and its conduction-band bottom 0.38 eV above r²SCAN's, whose gap is 4.33 eV with the supercell's settings. Unless it is said below, a deep level stays put while those edges move, so its depth changes by that edge's shift.", "With r²SCAN, VASP also relaxed the states that are stable or nearly so in a larger supercell, of 190 atoms whose images lie 13.7 Å apart, and corrected them likewise. That changed their energies by +0.13 eV at +2 and +0.13 eV at +1 with the electron trapped. The results include those changes, while the structures are the first cell's. Any other charge takes the change of the nearest one that was repeated without a trapped carrier. Counting from the valence-band top, the first cell alone gave (+2/+1) at 5.23 eV; (+1/0) not settled. Not all of that is settled. A still larger cell might move the formation energy by up to as much again, either way.", "It isn't known whether the defect can turn negative.", "At a charge of +2, it has 6 O at 2.18 to 2.47 Å, where Li had 6 O at 2.04 to 2.28 Å, and lies 0.4 Å off the site. At a charge of +1 the defect has the localised electron. 48% of its orbital is on one Ta, with 26% in all on three more Ta nearby. The first Ta's 6 bonds to O, of 1.90 to 2.12 Å, lengthen by between 0.00 and 0.08 Å.", "The following capture's numbers are only for information, and aren't settled, since the energy of one of its two charges isn't. At a charge of +1 the defect can capture a hole from the valence-band top, which frees 5.23 eV. The atoms then move, by 1.7 amu^½ Å in mass-weighted distance, and give 0.65 eV to phonons, so the emission peaks at 4.58 eV. That relaxation includes its change of −0.10 eV from the first supercell to the larger one in r²SCAN. Of the first supercell's 0.75 eV, 0.32 eV is the correction for the cell's size, mostly for the ions' polarisation beyond it. The motion and its forces are only those within the cell. By the forces that set off that motion, the phonons' mean energy is 85 meV, and so the Huang–Rhys factor is 7.6. That makes the band 0.56 eV wide at half its height in the cold, and 0.58 eV at 300 K. The two states' parabolas cross 8.0 eV up, which is the classical barrier to capture without light. Any error in HSE06's gap passes into these energies.", "At a charge of +1 the electron is loosely trapped. In our tests such ones came out up to 1.1 eV deeper than in HSE06, so that charge's energy and levels aren't settled. Whether a charge more negative than +1 is stable isn't known, since that turns on an energy that this method can't give.", "These numbers aren't settled, and are only for information. With the Fermi level at the valence-band top, the formation energy came out at −2.08 eV at a charge of +1 and 3.34 eV or less at 0. A bound isn't a run's energy, but that of the next charge with a weakly bound carrier added. A localised carrier's energy is from an orbital of the distorted cell without it, and moves with its band edge from r²SCAN to HSE06. Counted from the valence-band top, the runs put the level (+2/+1) at 5.23 eV.", "O₂ is taken as no richer than at 1000 K and 1 bar, and all else is at 0 K. With the Fermi level less than 3.66 eV above the valence-band top its energy is below zero, so it would form until it had pushed the Fermi level back.", "In such a compound of Ta, HSE06's gap may be too wide as well as too narrow, and the levels' depths err with it. The edges' error also passes into the formation energies of charged states, and of those with a shallow or localised carrier.", "The chemical potentials rest on energies at 0 K in r²SCAN, by our DFT code, of the elements, the host and any competing phases, each relaxed within its symmetry and searched for lower magnetic states in small cells. Those phases were picked from lists of known and predicted crystals by earlier calculations and learned potentials' estimates, so one may have been missed. Unmeasured cells that seem to be only the host with a little of the guest weren't counted.", "The formation energy depends only on the difference between the two chemical potentials, and other pairs may give the same.", "The potentials depend on a compound of which our lists have no measured structure. If it isn't really so stable, the defect would usually cost less.", "In our DFT code's runs too the 4f electrons of Gd were held in the core, which can put a potential that is counted from the metal some tenths of an eV off."], "on HSE06": ["Our DFT code then relaxed the perfect cell and two of the defect's structures in HSE06, on the same lattice. The perfect cell's atoms moved by up to 0.02 Å, which gained 0.08 eV, and the defect's structures were given the same moves beforehand. The valence-band top and the gap of 5.43 eV are HSE06's by our DFT code for the crystal's own cell, whose atoms were relaxed likewise, but on a k-mesh and with its symmetry kept. That narrowed the gap by 0.01 eV.", "At each structure's end our DFT code searched for a lower electronic state, with the net spin free. The atoms were held in that search, so it can miss a state that is lower only once they have moved. For the states that count it found none more than 0.03 eV lower.", "With r²SCAN, VASP also relaxed the states that are stable or nearly so in a larger supercell, of 190 atoms whose images lie 13.7 Å apart, and corrected them likewise. That changed their energies by +0.13 eV at +2 and +0.13 eV at +1. HSE06 wasn't run in that cell, and its energies at those charges are given the same changes. Any other charge takes the change of the nearest one that was repeated without a trapped carrier. Where its own electron is spread and not trapped, that state takes the change of the one without it.", "As the Fermi level rises through the gap, the defect's charge goes from +2 to +1, then 0. (+2/+1) is shallow: no deeper state of its electron was found, and a hydrogen-like model with a calculated band mass of 1.6 free-electron masses binds it by roughly 0.063 eV. (+1/0) isn't settled: at a charge of 0, its electron might trap itself in so polar a crystal, and no distortion that would trap it was calculated. It isn't known whether the defect can turn negative.", "Counting from the valence-band top, the study from r²SCAN's energies, in HSE06's gap of 5.44 eV on r²SCAN's structure, has (+2/+1) at 5.23 eV; (+1/0) not settled. That study's energy at a charge of +1 isn't plain r²SCAN's, whose self-interaction tends to spread a carrier. The trapped electron's energy is taken from its orbital, as calculated in the same structure without that carrier. Not all of that study's levels are settled.", "At a charge of +2, it has 6 O at 2.19 to 2.48 Å, where Li had 6 O at 2.05 to 2.29 Å, and lies 0.4 Å off the site.", "In HSE06 some of the charge is in a band at a charge of +1, so that state is left out.", "The defect's own relaxation in HSE06 gained 0.02 eV at +2.", "These further numbers aren't settled. A state at a charge of +1 isn't counted, since some of the charge is in a band. If it is counted, then by HSE06's own states, at +2 and +1, (+2/+1) lies 0.19 eV below the conduction-band bottom. The energy of so spread an electron depends on the cell. At its one k-point, the perfect crystal's lowest empty level lies 0.20 eV above the conduction-band bottom, and the electron gains up to 0.16 eV by exchange with itself.", "A shallow level's depth isn't the hybrid's own, since the model takes the mass and permittivity that the study in r²SCAN used. In such a compound of Ta, HSE06's gap may be too wide as well as too narrow, and the levels' depths err with it."], "on DD-RSH-CAM": ["Our DFT code then relaxed the perfect cell and two of the defect's structures in DD-RSH-CAM, on the same lattice. The perfect cell's atoms moved by up to 0.04 Å, which gained 0.30 eV, and the defect's structures were given the same moves beforehand. The valence-band top and the gap of 6.54 eV are DD-RSH-CAM's by our DFT code for the crystal's own cell, whose atoms were relaxed likewise, but on a k-mesh and with its symmetry kept. That narrowed the gap by 0.01 eV. DD-RSH-CAM's share of exact exchange falls from 100% at short range to 22% at long range, which is the inverse of the crystal's electronic permittivity, and is half way between at 0.3 Å. Where a band edge is made of d levels whose shell isn't full, DD-RSH-CAM's gap can be far too wide: by 1 to 3 eV in the monoxides from MnO to NiO (Liu et al., 2020, J. Phys.: Condens. Matter 32, 015502). In our tests it is 0.7 eV too wide in TiO₂, whose shell is empty, and in LiCoO₂, whose cobalt has no moment, it is 6.5 eV where HSE06 gives 4.2.", "At each structure's end our DFT code searched for a lower electronic state, with the net spin free. The atoms were held in that search, so it can miss a state that is lower only once they have moved. For the states that count it found none more than 0.03 eV lower.", "With r²SCAN, VASP also relaxed the states that are stable or nearly so in a larger supercell, of 190 atoms whose images lie 13.7 Å apart, and corrected them likewise. That changed their energies by +0.13 eV at +2 and +0.13 eV at +1. DD-RSH-CAM wasn't run in that cell, and its energies at those charges are given the same changes. Any other charge takes the change of the nearest one that was repeated without a trapped carrier. Where its own electron is spread and not trapped, that state takes the change of the one without it.", "It isn't known whether the defect can turn negative.", "Counting from the valence-band top, the study from r²SCAN's energies, in HSE06's gap of 5.4 eV, has (+2/+1) at 5.23 eV; (+1/0) not settled. That puts (+2/+1) 0.20 eV below HSE06's conduction-band bottom. That study's energy at a charge of +1 isn't plain r²SCAN's, whose self-interaction tends to spread a carrier. The trapped electron's energy is taken from its orbital, as calculated in the same structure without that carrier. Not all of that study's levels are settled.", "At a charge of +2, it has 6 O at 2.20 to 2.49 Å, where Li had 6 O at 2.06 to 2.29 Å, and lies 0.4 Å off the site. At a charge of +1, with one unpaired electron and 55% of the atoms' spin on one Ta, it has 6 O at 2.19 to 2.49 Å, where Li had 6 O at 2.06 to 2.29 Å, and lies 0.4 Å off the site.", "The defect's own relaxation in DD-RSH-CAM gained 0.04 eV at +2 and 0.05 eV at +1.", "Of that relaxation, 0.34 eV is the correction for the cell's size, mostly for the ions' polarisation beyond it. The motion and its forces are only those within the cell. By the forces that set off that motion, the phonons' mean energy is 91 meV, and so the Huang–Rhys factor is 9.0. That makes the band 0.64 eV wide at half its height in the cold, and 0.66 eV at 300 K. The two states' parabolas cross 8.8 eV up, which is the classical barrier to capture without light. Any error in DD-RSH-CAM's gap passes into these energies. Stiff modes rule the phonons' mean energy, so the Huang–Rhys factor is a lower bound. This isn't the light of a transition within Gd's own d or f shells, which wasn't calculated. This hybrid's light, as it's calculated here, wasn't checked against measurement."]}, "run_times": ["HSE06 single point, with a search for lower states, in our DFT code (80 atoms): 482 s on 8 vCPUs (AMD EPYC).", "HSE06 relaxation, with a search for lower states, in our DFT code, 3 runs (80 atoms): 239 to 2,839 s each on 8 vCPUs (AMD EPYC).", "HSE06 band edges of the host in our DFT code (10 atoms): 16 s on 16 vCPUs (AMD EPYC).", "HSE06 relaxation of the host's own cell in our DFT code (10 atoms): 72 s on 8 vCPUs (Intel Xeon).", "HSE06 band edges of the host in our DFT code (10 atoms): 183 s on 8 vCPUs (Intel Xeon).", "DD-RSH-CAM single point, with a search for lower states, in our DFT code, 2 runs (80 atoms): 314 to 613 s each on 8 vCPUs (AMD EPYC).", "DD-RSH-CAM relaxation, with a search for lower states, in our DFT code, 3 runs (80 atoms): 610 to 2,102 s each on 8 vCPUs (AMD EPYC).", "DD-RSH-CAM band edges of the host in our DFT code (10 atoms): 32 s on 16 vCPUs (AMD EPYC).", "DD-RSH-CAM relaxation of the host's own cell in our DFT code (10 atoms): 115 s on 8 vCPUs (AMD EPYC).", "DD-RSH-CAM band edges of the host in our DFT code (10 atoms): 120 s on 8 vCPUs (AMD EPYC).", "HSE06 single point of a reference in our DFT code, 2 runs (1 to 2 atoms): 10 to 27 s each on 8 vCPUs (AMD EPYC).", "r²SCAN single point, with a search for lower states, in our DFT code, 3 runs (80 atoms): 58 to 76 s each on 8 vCPUs (AMD EPYC, Intel Xeon).", "r²SCAN single point of a reference in our DFT code, 2 runs (1 to 2 atoms): 3 to 6 s each on 8 vCPUs (AMD EPYC)."]}